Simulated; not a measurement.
{"formula": "BiB2O4F", "space_group": "P3_2", "property": "point defect", "of": {"defect": "F vacancy"}, "method": {"name": "DD-RSH-CAM supercell at one k-point, with the atoms held where r²SCAN left them after a search in PBEsol, and corrected for its size", "program": "VASP 6.6.1, with our DFT code for the band gap and the permittivities, and pydefect 0.10.1 for the correction", "known_error": "Seven anion vacancies' levels were 0.2 eV from measured ones on average."}, "notes": ["Charges from +1 to −3 were calculated, in a supercell of 72 atoms whose images lie 9.3 Å apart. There, at one mean-value k-point, away from Γ, VASP relaxed ten defect structures with PBEsol, and then, with r²SCAN, the best at each charge that the defect held. A relaxation stops, often at its first step in the second functional, once it is predicted to gain under 4 meV more in the first or 8 meV in the second, and that gain is counted. One that runs out of steps may have up to 50 meV left. The size correction (after Kumagai and Oba) uses a static permittivity of 12.3 to 14.9 by axis.", "A charge more negative than −1 would be unusual for this defect, and isn't counted.", "Only the nearest neighbours are listed, so longer bonds may be left out.", "In our tests on nine oxides of Zn, Cd or main-group metals, DD-RSH-CAM's gap was always wider than the measured one, by 0.7 eV on average. So this gap may be too wide, and levels may lie nearer one edge or both than is given.", "The remaining notes are on the crystal's structure and ground state.", "With spin–orbit coupling a gap in r²SCAN is usually too narrow, so it needn't be nearer the real one than the gap without."], "caution": "Some of these results are doubtful; see the notes after them.", "structure": {"cell": {"a": 6.722, "c": 6.47}, "sites": [["Bi", "3a", 0.0393, 0.4331, 0], ["B", "3a", 0.017, 0.3965, 0.4506], ["B", "3a", 0.0237, 0.9035, 0.0018], ["O", "3a", 0.0375, 0.0946, 0.886], ["O", "3a", 0.149, 0.5914, 0.3149], ["O", "3a", 0.1529, 0.3528, 0.6007], ["O", "3a", 0.3108, 0.1089, 0.6404], ["F", "3a", 0.5763, 0.1445, 0.9025]], "relaxed_in": "r²SCAN", "starting_structure": "a measured one from the Crystallography Open Database"}, "values": {"host_band_gap_eV": 7.4, "stable_charges": null, "transition_levels": [{"charges": "+1/-1", "above_valence_band_eV": null, "below_conduction_band_eV": null}]}, "ground_state": {"method": "r²SCAN", "program": "our DFT code", "energy_above_hull_meV_per_atom": 0, "magnetic_order": "none"}, "notes_on_the_results": {"notes": ["VASP then ran DD-RSH-CAM on five of the defect's structures and on the perfect cell, with the atoms held. Those are the states that were stable in r²SCAN or might become so, and the hybrid hasn't tested any other charge. The valence-band top is the perfect cell's highest level, moved by r²SCAN's step from its k-point to the true top, and the gap of 7.4 eV is DD-RSH-CAM's by our DFT code. These values leave out spin–orbit coupling, which narrows the ground state's gap by 0.91 eV. DD-RSH-CAM's share of exact exchange falls from 100% at short range to 28% at long range, which is the inverse of the crystal's electronic permittivity, and is half way between at 0.3 Å.", "The study in r²SCAN has these doubts. At a charge of −1, but for the move of the conduction-band bottom to HSE06's, electrons are bound hardly more deeply than in the perfect crystal, if at all, and may lie on the host. So that charge isn't counted. At a charge of −3, but for the move of the conduction-band bottom to HSE06's, electrons are bound hardly more deeply than in the perfect crystal, if at all, and may lie on the host. So that charge isn't counted. Whether a charge more negative than +1 is stable isn't known, since that turns on an energy that this method can't give. The hybrid ran only on its structures, so a level beside a charge of −1 and −3 isn't settled here either.", "As the Fermi level rises through the gap, the defect's charge seems to go from +1 to −1, then −2, then −3. (+1/−1) isn't settled, and came out 5.63 eV above the valence-band top and 1.77 eV below the conduction-band bottom. It takes more than one electron at once (negative U), and there the charge 0 lies 0.21 eV higher. (−1/−2) isn't settled, and came out 5.88 eV above the valence-band top and 1.52 eV below the conduction-band bottom. (−2/−3) isn't settled, and came out 5.93 eV above the valence-band top and 1.47 eV below the conduction-band bottom.", "Counting from the valence-band top, the study from r²SCAN's energies, in HSE06's gap of 6.0 eV, has (+1/−1) at 4.58 eV; (−1/−3) at 4.97 eV. That puts (+1/−1) 1.37 eV and (−1/−3) 0.98 eV below HSE06's conduction-band bottom. Not all of that study's levels are settled.", "At a charge of +1, its nearest B (at first 1.44 Å away) moves about 0.4 Å outwards. At a charge of −1, its nearest B (at first 1.44 Å away) moves about 0.45 Å outwards. At a charge of −2, with one unpaired electron and 75% of the atoms' spin on one Bi, one Bi atom nearby moves 1.2 Å towards the site, and then has 3 O at 2.42 to 2.75 Å and 1 F at 2.91 Å. At a charge of −3, one Bi atom nearby moves 1.7 Å towards the site, and then has 1 B at 2.55 Å, 4 O at 2.55 to 3.05 Å, 2 F at 2.74 to 2.93 Å and 1 Bi at 3.10 Å.", "At a charge of −3, DD-RSH-CAM leaves a force of 0.9 eV/Å, net of any in the perfect cell, on an atom, so that state might gain up to some tenths of an eV by relaxing.", "At a charge of −2 or −3 the defect has more electrons than its kind usually holds. The extra electrons may be trapped on the host's atoms beside it, and no run shows whether they would be lower if trapped far away.", "The remaining notes are on the crystal's structure and ground state.", "Without spin–orbit coupling, a wide gap in r²SCAN of an oxide of Bi is typically within about 10% of the measured edge of absorption."]}, "run_times": {"this_property": ["Our DFT code, r²SCAN DFPT permittivity and Born charges with their ground state (24 atoms, 4×4×4 k-mesh, further k-points of its own for the field's response): 11 s on 16 vCPUs (AMD EPYC).", "Our DFT code, RPA@r²SCAN dielectric matrix at one q-point with its ground state (24 atoms, 3 k-points, 1,056 empty bands, 150 eV screening cutoff): 36 s on 16 vCPUs (AMD EPYC).", "Our DFT code, DD-RSH-CAM single point (24 atoms, 3×3×3 k-mesh): 43 s on 16 vCPUs (AMD EPYC).", "Our DFT code, DD-RSH-CAM's screened stand-in single point with band energies (24 atoms, 3×3×3 k-mesh, bands at 4 k-points): 90 s on 16 vCPUs (AMD EPYC).", "Our DFT code, r²SCAN single point (24 atoms, 4×4×4 k-mesh): 18 s on 4 vCPUs (AMD EPYC).", "Our DFT code, HSE06 single point with band energies (24 atoms, 3×3×3 k-mesh, bands at 4 k-points): 93 s on 16 vCPUs (AMD EPYC).", "Our DFT code, r²SCAN single point with band energies (24 atoms, 96 k-points, bands at 4 k-points): 23 s on 4 vCPUs (AMD EPYC).", "Our DFT code, r²SCAN DFPT Γ-point phonons, permittivity and Born charges with their ground state (24 atoms, 4×4×4 k-mesh, further k-points of its own for the field's response): 48 s on 16 vCPUs (AMD EPYC).", "pydefect, finite-size charge corrections, 15 runs: 2 to 4 s each on 4 vCPUs (AMD EPYC), summing to 40 s.", "Its runs, timed or not, include those on the perfect crystal, and the semilocal search for the defect's structures."]}}